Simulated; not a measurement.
{"material": "amorphous SiO₂/largely crystalline HfO₂ with an oxide layer of 75% Nb and 25% Ta", "family": "dipole layers between amorphous silica and largely crystalline hafnia", "design": {"dopant": "Ta", "codopant": "Nb", "share": 75}, "added_cations_1e14_per_cm2": {"Nb": 5.44, "Ta": 1.81}, "method": "Learned potentials made this structure. NEP89 quenched the two films, and PET-MAD relaxed them, and then, with every mass set to 25 u, melted the middle of the stack at 5000 K, held it at 3200 K for 4.5 ps, cooled it to 1400 K in 9 ps and then to 100 K, and relaxed it. r²SCAN at 500 eV (PAW, Γ point, dipole correction) then relaxed it for up to 12 steps, towards 0.12 eV/Å. Atoms tagged 0 stayed where the potentials put them, and those tagged 2 moved as one body. The undoped stacks' and crystalline oxides' values were calculated beforehand in the DFT code, with the same PAW files. A threshold shift is the vacuum step of a blank, which is the same stack with a layer of HfO₂, less this stack's.", "check_against_measurements": "This method missed its check: for six elements, differences between mean shifts were 0.32 V off, where 0.25 was allowed and predicting no change gives 0.44. That supports a large change's direction, and not its size. The other quantities are unchecked. No measured shift was compared for Nb.", "limits": "There is no silicon channel, gate metal or fixed charge, and the layer was put at the interface by hand. The potentials have no explicit long-range electrostatics. PET-MAD's energies favour large dipoles more than r²SCAN's do, so it probably exaggerates differences between layers. The slab's free faces can set its gap. The melt's height is fixed by an assumed volume for each oxide, which the added thickness mostly repeats.", "note": "This is one small glass. Its step scatters from glass to glass by 0.6 to 1.2 V, depending on the layer, so only the mean of many is a prediction. A state's shares are as the DFT code divides it among the atoms, and another division would give other shares.", "zero_of_the_shifts": "The blank only adds HfO₂ to HfO₂, which should shift nothing, yet its vacuum step lies 0.26 ± 0.05 V from that of the stack with no layer, for an unknown cause. So the zero of these shifts is unsure by about that much, and those from the blank were mostly more negative than the measured ones.", "threshold_shift_of_all_cells_V": {"mean": -0.292, "standard_error": 0.065, "cells": 128, "mean_from_the_stack_with_no_layer": -0.027}, "r2SCAN": {"vacuum_step_hafnia_less_silica_eV": -0.254, "slab_gap_eV": 2.525, "highest_filled_state_shares": {"O": 0.95, "Si": 0.0, "Hf": 0.04, "Nb": 0.0, "Ta": 0.0}, "lowest_empty_state_shares": {"O": 0.31, "Si": 0.01, "Hf": 0.01, "Nb": 0.67, "Ta": 0.01}, "threshold_shift_V": -1.266, "largest_force_left_eV_per_angstrom": 0.511, "dopants": {"Nb": {"effective_coordination_number": 4.75, "oxygen_bond_angstrom": 1.929, "share_of_its_oxygens_on_Si": 0.22, "share_of_its_oxygens_on_Hf": 0.56}, "Ta": {"effective_coordination_number": 5.53, "oxygen_bond_angstrom": 1.978, "share_of_its_oxygens_on_Si": 0.25, "share_of_its_oxygens_on_Hf": 0.58}}, "Si_O_Si_bridges": 43, "oxygens_on_one_Si": 10, "O_O_bonds": 0}, "structure_from_the_learned_potentials": {"cell_angstrom": [10.5, 10.5, 30.0], "elements": "O Si O Si O O O Si O O Si Si O O Si Si O Si O Si O O O O O O Si O O Si Si O Si O O O O O O O O O Si O Si Si Si Si O O O O O O O O Si Si O O O O Si Si O O Si O O O O Si O O Hf O Hf O O O O O O O Hf Hf O Hf O O O O O O O O O O O Hf O Hf O O O Hf Hf O Hf O Hf O O O O Hf O O O O O Hf Hf Hf O Hf O Hf O O O O O Hf Hf O Hf Hf Hf O Hf O Hf O O Nb O Nb O Ta O O O Nb O O O Nb O O O Ta O Nb Nb O O O O O O O", "tags": "1001101011100111000101100011100111001000000110010111100010001011001111101211211111111112221221112222222121112221222121212221111122212112222111221111111111111111111111111111", "positions_angstrom": [[6.013, 1.412, 12.256], [8.084, 5.656, 6.731], [2.458, 1.23, 7.928], [9.515, 0.544, 12.481], [4.012, 6.225, 10.102], [4.621, 7.228, 5.636], [2.717, 2.751, 9.966], [8.967, 0.831, 7.316], [3.708, 8.083, 11.993], [6.057, 7.922, 10.544], [2.504, 1.498, 11.033], [7.81, 8.662, 6.933], [7.625, 8.585, 8.566], [8.286, 6.655, 10.74], [3.109, 6.754, 11.348], [6.592, 9.167, 9.662], [8.011, 5.58, 8.36], [2.859, 3.557, 5.898], [8.404, 7.239, 6.404], [6.959, 7.038, 11.566], [5.014, 1.647, 7.374], [7.513, 7.799, 12.91], [2.26, 2.319, 12.41], [6.356, 9.006, 6.301], [0.539, 3.223, 8.096], [4.599, 8.04, 8.1], [5.895, 2.664, 11.298], [9.379, 4.391, 10.536], [6.018, 5.887, 12.171], [5.016, 5.669, 6.05], [3.93, 6.607, 8.526], [7.19, 10.105, 10.838], [1.212, 7.392, 9.313], [7.564, 4.144, 16.874], [9.648, 1.973, 6.367], [4.716, 5.544, 7.628], [1.228, 0.831, 10.373], [10.43, 6.488, 9.084], [6.643, 5.344, 5.966], [5.637, 10.237, 8.889], [2.336, 6.854, 8.284], [2.965, 3.714, 7.51], [6.07, 1.26, 8.521], [7.179, 3.595, 11.729], [3.858, 9.605, 12.532], [10.417, 3.417, 6.577], [4.815, 8.59, 6.57], [7.496, 7.34, 14.453], [9.85, 0.458, 8.61], [9.782, 10.079, 11.162], [8.079, 0.116, 13.161], [10.217, 9.511, 19.638], [1.636, 7.132, 10.84], [3.967, 4.629, 5.303], [7.546, 1.38, 7.874], [0.984, 8.976, 9.175], [6.7, 10.472, 12.342], [3.644, 0.997, 6.785], [3.87, 9.921, 6.355], [9.304, 4.615, 6.346], [3.561, 0.289, 11.387], [1.226, 3.705, 5.595], [9.054, 5.756, 9.637], [8.842, 3.678, 11.925], [8.76, 9.914, 6.528], [3.258, 1.998, 5.539], [0.175, 10.265, 9.807], [5.45, 9.631, 12.944], [5.889, 2.313, 9.748], [8.875, 4.591, 13.274], [9.412, 2.153, 12.047], [2.073, 2.758, 8.462], [3.037, 3.836, 19.408], [3.314, 9.203, 22.875], [0.785, 3.678, 19.382], [5.434, 0.33, 16.685], [1.562, 8.089, 23.16], [0.988, 7.453, 18.292], [2.884, 5.898, 17.074], [5.107, 2.703, 21.06], [8.084, 2.699, 20.829], [4.52, 2.932, 16.722], [4.764, 0.205, 20.432], [0.618, 5.423, 20.186], [3.472, 9.006, 20.539], [3.379, 1.854, 20.494], [5.182, 8.021, 21.003], [10.313, 0.176, 24.263], [8.561, 4.273, 24.689], [5.06, 4.273, 24.697], [8.626, 7.969, 21.094], [8.564, 1.467, 24.638], [1.564, 9.527, 24.687], [7.13, 5.487, 20.303], [8.936, 6.942, 18.751], [1.415, 2.53, 21.002], [10.312, 9.203, 22.874], [8.561, 9.525, 24.689], [5.062, 6.716, 24.64], [3.314, 5.423, 24.265], [10.309, 1.426, 22.678], [3.314, 0.172, 24.266], [1.559, 6.717, 24.632], [2.319, 1.55, 15.231], [1.558, 1.469, 24.636], [0.31, 0.521, 20.786], [10.44, 7.27, 20.258], [9.484, 3.929, 18.704], [6.812, 0.174, 24.265], [3.315, 3.953, 22.874], [8.56, 2.838, 23.163], [6.394, 8.182, 18.324], [6.808, 3.954, 22.876], [3.314, 1.426, 22.683], [5.063, 9.524, 24.692], [6.614, 2.347, 16.655], [6.807, 6.677, 22.683], [3.466, 8.437, 18.665], [6.81, 9.205, 22.873], [2.183, 0.1, 20.754], [10.312, 6.675, 22.679], [8.561, 8.089, 23.163], [6.811, 5.422, 24.267], [1.342, 10.042, 15.013], [6.428, 2.401, 18.696], [3.525, 1.078, 16.834], [7.775, 0.065, 19.436], [9.864, 7.261, 17.038], [1.565, 4.275, 24.689], [3.313, 6.676, 22.682], [5.066, 1.467, 24.642], [3.012, 1.341, 18.607], [8.564, 6.714, 24.633], [6.567, 1.31, 20.521], [7.669, 3.973, 19.251], [10.313, 3.951, 22.874], [5.062, 8.086, 23.164], [1.564, 2.837, 23.162], [10.313, 5.423, 24.262], [6.791, 5.846, 14.682], [6.982, 7.359, 20.196], [1.512, 3.929, 14.497], [5.061, 2.836, 23.166], [6.811, 1.428, 22.682], [0.127, 0.27, 13.6], [2.824, 3.906, 13.271], [6.785, 3.189, 14.627], [5.98, 4.45, 13.498], [1.45, 3.351, 17.374], [8.666, 4.686, 15.348], [10.055, 5.26, 16.394], [6.88, 8.528, 15.354], [1.67, 8.07, 21.038], [0.728, 2.558, 15.901], [2.713, 9.765, 16.592], [8.887, 6.89, 15.123], [2.862, 9.761, 13.765], [9.192, 0.137, 18.185], [9.164, 9.144, 17.076], [4.333, 4.409, 14.371], [4.378, 7.839, 16.227], [2.513, 7.803, 17.16], [4.735, 3.532, 12.046], [3.854, 4.445, 17.834], [5.734, 8.874, 16.792], [0.291, 0.804, 16.46], [2.779, 5.532, 12.375], [1.054, 8.108, 15.804], [5.384, 5.106, 18.325], [9.516, 2.974, 15.234], [8.132, 1.184, 16.97], [10.347, 1.511, 19.144]]}, "structure_after_r2SCAN": {"cell_angstrom": [10.5, 10.5, 30.0], "elements": "O Si O Si O O O Si O O Si Si O O Si Si O Si O Si O O O O O O Si O O Si Si O Si O O O O O O O O O Si O Si Si Si Si O O O O O O O O Si Si O O O O Si Si O O Si O O O O Si O O Hf O Hf O O O O O O O Hf Hf O Hf O O O O O O O O O O O Hf O Hf O O O Hf Hf O Hf O Hf O O O O Hf O O O O O Hf Hf Hf O Hf O Hf O O O O O Hf Hf O Hf Hf Hf O Hf O Hf O O Nb O Nb O Ta O O O Nb O O O Nb O O O Ta O Nb Nb O O O O O O O", "tags": "1001101011100111000101100011100111001000000110010111100010001011001111101211211111111112221221112222222121112221222121212221111122212112222111221111111111111111111111111111", "positions_angstrom": [[6.201, 1.498, 12.283], [8.084, 5.656, 6.731], [2.458, 1.23, 7.928], [9.618, 0.577, 12.453], [4.084, 6.312, 10.103], [4.621, 7.228, 5.636], [2.769, 2.796, 9.921], [8.967, 0.831, 7.316], [3.67, 8.208, 11.981], [6.135, 7.993, 10.583], [2.577, 1.547, 10.984], [7.81, 8.662, 6.933], [7.625, 8.585, 8.566], [8.348, 6.625, 10.729], [3.186, 6.801, 11.379], [6.634, 9.217, 9.668], [8.011, 5.58, 8.36], [2.859, 3.557, 5.898], [8.404, 7.239, 6.404], [7.082, 7.127, 11.57], [5.014, 1.647, 7.374], [7.721, 7.918, 12.852], [2.347, 2.437, 12.313], [6.356, 9.006, 6.301], [0.539, 3.223, 8.096], [4.599, 8.04, 8.1], [6.029, 2.718, 11.296], [9.467, 4.345, 10.376], [6.126, 6.009, 12.206], [5.016, 5.669, 6.05], [3.93, 6.607, 8.526], [7.279, 10.199, 10.783], [1.223, 7.382, 9.338], [8.134, 4.278, 16.64], [9.648, 1.973, 6.367], [4.716, 5.544, 7.628], [1.29, 0.856, 10.35], [10.43, 6.488, 9.084], [6.643, 5.344, 5.966], [5.637, 10.237, 8.889], [2.336, 6.854, 8.284], [2.965, 3.714, 7.51], [6.07, 1.26, 8.521], [7.306, 3.694, 11.648], [3.934, 9.737, 12.472], [10.417, 3.417, 6.577], [4.815, 8.59, 6.57], [7.865, 7.502, 14.404], [9.85, 0.458, 8.61], [9.861, 10.072, 11.16], [8.192, 0.14, 13.139], [11.166, 9.777, 19.117], [1.684, 7.062, 10.845], [3.967, 4.629, 5.303], [7.546, 1.38, 7.874], [0.984, 8.976, 9.175], [6.814, 10.526, 12.309], [3.644, 0.997, 6.785], [3.87, 9.921, 6.355], [9.304, 4.615, 6.346], [3.698, 0.388, 11.267], [1.226, 3.705, 5.595], [9.08, 5.743, 9.601], [8.973, 3.687, 11.79], [8.76, 9.914, 6.528], [3.258, 1.998, 5.539], [0.222, 10.289, 9.796], [5.54, 9.694, 12.852], [5.931, 2.315, 9.755], [9.165, 4.681, 13.057], [9.476, 2.154, 11.943], [2.073, 2.758, 8.462], [3.863, 4.132, 19.207], [4.206, 9.519, 22.461], [1.587, 3.933, 19.052], [5.899, 0.606, 16.391], [2.453, 8.405, 22.746], [1.809, 7.658, 17.87], [3.831, 6.228, 16.863], [6.002, 2.952, 20.66], [8.983, 2.96, 20.439], [5.26, 3.141, 16.574], [5.618, 0.474, 19.946], [1.282, 5.682, 19.768], [4.363, 9.288, 20.052], [4.25, 2.13, 20.115], [6.019, 8.301, 20.596], [11.204, 0.492, 23.849], [9.453, 4.59, 24.275], [5.952, 4.589, 24.282], [9.529, 8.318, 20.673], [9.455, 1.784, 24.224], [2.456, 9.844, 24.273], [8.261, 5.769, 19.897], [9.724, 7.398, 18.26], [2.262, 2.753, 20.631], [11.203, 9.52, 22.46], [9.452, 9.842, 24.275], [5.953, 7.032, 24.225], [4.205, 5.739, 23.851], [11.201, 1.742, 22.264], [4.206, 0.489, 23.852], [2.45, 7.034, 24.218], [2.862, 2.42, 14.918], [2.45, 1.785, 24.222], [1.188, 0.759, 20.435], [11.313, 7.596, 19.81], [10.316, 4.016, 18.135], [7.704, 0.49, 23.851], [4.206, 4.27, 22.46], [9.452, 3.154, 22.749], [7.153, 8.511, 18.091], [7.7, 4.271, 22.462], [4.205, 1.743, 22.269], [5.954, 9.84, 24.278], [7.277, 2.359, 16.41], [7.698, 6.993, 22.269], [4.491, 8.88, 18.065], [7.701, 9.521, 22.459], [3.058, 0.347, 20.402], [11.203, 6.992, 22.265], [9.452, 8.405, 22.749], [7.702, 5.739, 23.853], [1.453, 10.241, 15.02], [7.286, 2.541, 18.391], [3.956, 1.472, 16.439], [8.809, 0.348, 19.192], [10.662, 7.467, 16.581], [2.456, 4.592, 24.275], [4.205, 6.993, 22.268], [5.957, 1.783, 24.227], [3.61, 1.694, 18.256], [9.455, 7.031, 24.219], [7.475, 1.524, 20.178], [8.514, 4.179, 18.845], [11.205, 4.268, 22.46], [5.954, 8.403, 22.75], [2.455, 3.154, 22.748], [11.204, 5.74, 23.848], [7.202, 5.976, 14.612], [7.867, 7.619, 19.863], [1.559, 4.404, 14.158], [5.953, 3.152, 22.752], [7.702, 1.745, 22.267], [0.255, 0.372, 13.549], [3.07, 3.877, 13.296], [7.208, 3.351, 14.466], [6.193, 4.588, 13.488], [2.319, 3.95, 17.122], [9.077, 4.855, 15.07], [10.661, 5.354, 16.007], [7.422, 8.705, 15.362], [2.562, 8.338, 20.569], [1.179, 3.306, 15.778], [3.084, 10.137, 16.327], [9.339, 7.043, 14.915], [2.984, 10.145, 13.672], [10.143, 0.439, 17.806], [10.513, 9.529, 16.383], [4.607, 4.533, 14.399], [4.956, 8.219, 15.647], [3.264, 8.059, 16.626], [4.898, 3.575, 12.08], [4.691, 4.712, 17.631], [6.16, 9.183, 16.729], [1.0, 1.41, 16.314], [3.086, 5.538, 12.385], [1.861, 8.101, 15.301], [6.242, 5.312, 18.177], [9.905, 3.14, 15.071], [8.753, 1.075, 16.658], [11.151, 1.785, 18.844]]}, "run_times": ["melt and quench of 2 cells with the learned potential PET-MAD, 64 runs (172 atoms): 2,526 to 6,703 s each on 4 vCPUs (AMD EPYC, Intel Xeon).", "r²SCAN relaxation, 128 runs (172 atoms): 105 to 1,336 s each on 16 vCPUs (AMD EPYC, Intel Xeon).", "HSE06 single point, 4 runs (172 atoms): 536 to 884 s each on 16 vCPUs (AMD EPYC)."]}